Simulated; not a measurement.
{"formula": "SrIr2Zn3", "space_group": "P6/mmm", "property": "orbital make-up of the electronic states", "method": {"name": "r²SCAN, with Löwdin's projections of the states", "program": "our DFT code", "known_error": "In our tests on 61 crystals, our DFT code and VASP agreed within 0.05 eV on a centre and 1 point on a share nine times in ten, but another choice of orbitals often changes a share by 10 to 60% of itself, and typically moves a centre by 0.1 eV, or by 0.3 for an early metal's d and 0.7 for a metal's p."}, "notes": ["Our DFT code projects the states on free atoms' orbitals, made orthogonal by Löwdin's method, and our own script averages over energy, so counts and shares are approximate.", "A shell's centre is the mean energy of the middle 80% of its filled states, over all its element's atoms, and its marks are the means around their 10% and 90% points. Its count includes its share of the bonds, so a formally empty shell has one too.", "In our tests against measurement (in arXiv:1505.05245 and arXiv:2007.11150), r²SCAN put the d states of Zn and Cd 1.6 to 3.2 eV too high.", "Energies are from the Fermi level, and states are counted down to −12 eV, or −17 for Zn 3d. A shell may have gaps between its marks, so its centre is a mean and needn't be a level. Weight in a distant band can pull a mark far out, and the centre too.", "Densities of states are of both spins, and are converged to about 5%, except beside narrow peaks and in dips. Those at the Fermi level are averaged over about 0.1 eV, so beside a steep edge they take in its tail.", "The empty d shell of Sr is projected on for the shares, and not for the counts.", "The d shell of Sr is wide enough to take in part of the neighbours' states, so its weight at the Fermi level can be too high.", "These states are calculated without spin–orbit coupling, which would split Ir 5d."], "caution": "Some of these results are doubtful; see the notes after them.", "values": {"filled_shells": {"Ir 5d": {"electrons_per_atom": 8.7, "centre_eV": -2.19, "lower_mark_eV": -4.6, "upper_mark_eV": -0.8}, "Zn 3d": {"electrons_per_atom": 10.0, "centre_eV": -7.21, "lower_mark_eV": -7.6, "upper_mark_eV": -6.7}}, "states_at_the_fermi_level_per_eV_per_atom": 0.41, "mean_states_per_eV_per_atom_in_ranges_from_the_fermi_level": {"−1.5 to 0 eV": 0.79, "−0.3 to 0 eV": 0.49, "0 to 0.3 eV": 0.3, "0 to 1.5 eV": 0.36}, "shares_at_the_fermi_level_percent": {"Ir 5d": 48, "Sr 4d": 11, "Zn 3d": 1, "the rest": 40}, "states_at_the_fermi_level_per_eV_per_atom_of_its_element": {"Sr 4d": 0.27, "Ir 5d": 0.59, "Zn 3d": 0.012}}, "structure": {"cell": {"a": 9.469, "c": 4.128}, "sites": [["Sr", "1a", 0, 0, 0], ["Sr", "2d", "1/3", "2/3", 0.5], ["Ir", "6l", 0.1811, 0.3622, 0], ["Zn", "3f", 0.5, 0, 0], ["Zn", "6k", 0.2941, 0, 0.5]], "relaxed_in": "r²SCAN", "starting_structure": "a guess, made by putting other elements into another crystal's structure, and relaxing or resizing it with learned potentials"}, "ground_state": {"method": "r²SCAN", "program": "our DFT code", "energy_above_hull_meV_per_atom": 0, "magnetic_order": "none"}, "notes_on_the_results": {"notes": ["Within 1.5 eV of the Fermi level the density of states, per eV and atom and averaged over about 0.1 eV, is highest (1.56) at −1.30 eV. It stays above half of that from −2.98 to −0.88 eV, which reaches beyond those 1.5 eV. Within 1.5 eV of the Fermi level it is lowest (0.23) at +0.30 eV.", "The rest of the states lies in shells that aren't named, such as most elements' outer s, or in no orbital, as between the atoms. At the Fermi level it is so large that the named shells are a poor description. Most metals' empty p shells aren't projected on, so their neighbours' counts and shares take in part of that weight.", "The remaining notes are on the crystal's structure and ground state.", "An estimate puts this formula's other structure higher. It rests on a stored DFT result in our DFT code's r²SCAN+rVV10, shifted by a fit to the scale of our DFT code's r²SCAN. Only the shift depends on a structure that a learned potential relaxed."]}, "run_times": {"this_property": ["Our DFT code, r²SCAN single point with density of states, 2 runs (18 atoms, 225 k-points, 1,024-point k-mesh for the density of states): 20 to 43 s each on 16 vCPUs (AMD EPYC).", "Of these, the runs added for the analysis of the shells (methods run: r²SCAN) used 11 vCPU-minutes.", "Of these, the runs added for the analysis of the Fermi level (methods run: r²SCAN) used 5.3 vCPU-minutes.", "A calculation may also rest on runs that weren't added for it."]}}